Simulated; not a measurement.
{"subject": "Diffusion of one Ni adatom on one layer of pseudomorphic Ni on Cu(100)", "series": ["Adatoms on one layer of pseudomorphic Ni on Cu(100), in which the adatom changes", "Ni adatoms on Cu(100), with a pseudomorphic cap beneath them, in which the cap changes"], "substrate": "The cell has Cu₆₄Ni₁₆ and one adatom, in 10.08 × 10.08 Å at 90°, and is 22.6 Å high. It was cut from the fcc crystal (a = 3.564 Å in PBEsol), with close-packed rows along x, and its lowest 32 atoms are held. The added element's arrangement is a chosen model, begun on the sites that continue the metal's own stacking, and wasn't compared with others, such as mixed, clustered or misfitted ones. In PBEsol the slab's moments of over 0.3 μB are all parallel. The clean slab was relaxed in each semilocal method, also from one random shake, which found nothing lower by over 0.02 eV. No other reconstruction was tried, whatever the real face does.", "method": {"PBEsol": "Plane-wave PAW in the DFT code, with a cutoff of 420 eV (the middle of a smooth one), 3 × 3 k-points centred on Γ, Gaussian smearing of 0.15 eV extrapolated to zero, and a dipole correction. Spin is collinear, with a free moment. Each site and saddle is converged to 0.03 eV/Å on DFT's own forces, and each saddle's DFT curvature along its path is negative or nearly zero, unless a doubt says otherwise. Forces had an SCF tolerance of 1e-6 eV an atom, which is looser than the default. Each energy had the default, and the program's search for lower electronic states. In a magnetic slab that search keeps the order of the slab's moments.", "r²SCAN+rVV10": "Converged in the same way at its own lattice constant (-0.1%), with a cutoff of 510 eV. Its points began at PBEsol's, and it had no search of its own for other sites or paths.", "RPBE": "Converged in the same way at its own lattice constant (+3.1%), with a cutoff of 420 eV. Its points began at PBEsol's, and it had no search of its own for other sites or paths.", "search": "The learned potential PET-OMat-S v1.0.0, corrected to this case's 14 PBEsol points, proposed the structures. From 5 unlike places it found 1 site and traced 1 path between sites, and 2 exchanges with one surface atom, of which DFT followed the lowest if it came within about 0.6 eV of the hops. Every energy here is DFT's, but which sites a saddle joins, and the stability of each point in other directions, rest on that corrected potential.", "left_out": "The energies have no zero-point or thermal part, and no spin–orbit coupling. The cell is neutral, and the surface has no defects but those named."}, "known_errors": ["No measurement on a strained, capped, alloyed or partly covered metal was compared. Against 87 measured barriers on flat faces, mostly of metals, r²SCAN+rVV10's median error is 26% (0.08 eV), more often too high than too low, which misses our mark of 20%. Between cases that share an adatom or a substrate and differ by over 0.1 eV, it has the right order in 169 of 186 pairs, with a mean error of 47% of the mean difference. The measurements have errors too, and those of different laboratories sometimes differ severalfold. On the 67 that all three have, the median errors are 25% in r²SCAN+rVV10, 26% in PBEsol and 19% in RPBE.", "Against 26 measured adsorption energies of metal atoms, nearly all on metals, r²SCAN+rVV10's median error is 26% (0.53 eV; always guessing the measured median gives 15%), and it binds too strongly in 21. That misses our mark of 10%.", "A harder search from other starts, begun on another potential, was made for 24 random cases of this sort. It changed none of 31 barriers by over 0.03 eV, and 2 more had a value in only one of the searches. Rearranged structures are only met by chance, and it met one over 0.1 eV below the usual search's lowest in 1 of those cases. In one its lowest site was 1.6 eV (20%) higher.", "In 15 random cases on flat metals, two more layers with a finer k-mesh and more vacuum changed barriers by a mean of 0.01 eV (2% of their mean size) and at most 0.03 eV, and adsorption energies by a mean of 0.04 eV (1% or less of their mean size) and at most 0.14 eV. In 1 case the larger cell gave no barrier. In one more the two cells' lowest sites were unlike structures, 2.8 eV apart.", "In 11 random cases on flat metals, a wider cell changed barriers by a mean of 0.01 eV (3% of their mean size) and at most 0.07 eV, and adsorption energies by a mean of 0.04 eV (1% of their mean size) and at most 0.11 eV. In one more the two cells' lowest sites were unlike structures, 1.1 eV apart."], "meanings": "An adsorption energy is from the clean slab and the free atom, and is negative where the atom binds. A barrier for hopping is the highest saddle on the lowest route that was found from the adatom's lowest site to a copy of it, less that site's energy. A structure counts as rearranged, and not as a site, if an atom of the slab has left its place, or if the adatom lies over 2 Å below where it would touch the slab from above (by covalent radii). In an exchange the adatom takes a surface atom's place, and that atom becomes the adatom. Its barrier also counts from the lowest site.", "energies_eV": {"barrier for hopping, in the easiest direction": {"PBEsol": 1.01, "r²SCAN+rVV10": 0.833, "RPBE": 0.888}, "barrier for exchange with a surface atom": {"PBEsol": 0.444, "r²SCAN+rVV10": 0.633, "RPBE": 0.383}, "adsorption energy": {"PBEsol": -4.934, "r²SCAN+rVV10": -4.086, "RPBE": -3.79}}, "agreement_between_methods": ["The barrier for hopping spans 0.177 eV among these 3 methods, or 19% of their mean size.", "The adsorption energy spans 1.144 eV among these 3 methods, or 27% of their mean size.", "Of the easiest hop and exchange, exchange is lower in PBEsol, r²SCAN+rVV10 and RPBE.", "They agree on the sign of each energy that more than one of them gives."], "rates_per_second": {"about": "At 25, 100, 250 and 400 °C, for crossing one copy of that saddle from the site that its barrier counts from, by transition-state theory with no tunnelling or recrossing. Every method takes PBEsol's prefactors, which treat the adatom alone, on a held slab, as a quantum harmonic oscillator. The prefactors haven't been checked against measurements, and an error of 0.1 eV in a barrier changes a rate 49-fold at 25 °C and 5.6-fold at 400 °C.", "hopping, in the easiest direction": {"prefactor": "4.5e12, 4.5e12, 4.5e12, 4.5e12 (from vibrations of 5.3, 5.3 and 5.5 THz at the site, and 5.4 and 6.5 THz across the saddle)", "PBEsol": "3.8e-5, 1.0e-1, 8.3e2, 1.2e5", "r²SCAN+rVV10": "3.7e-2, 2.5e1, 4.2e4, 2.6e6", "RPBE": "4.4e-3, 4.6e0, 1.2e4, 1.0e6", "fastest_over_slowest": "9.8e2, 2.5e2, 51, 21"}, "exchange with a surface atom": {"prefactor": "4.5e12, 4.5e12, 4.5e12, 4.5e12 (assumed to be that for hopping in the easiest direction, so these rates may be tenfold off or more)", "PBEsol": "1.4e5, 4.5e6, 2.4e8, 2.1e9", "r²SCAN+rVV10": "9.0e1, 1.3e4, 3.6e6, 8.1e7", "RPBE": "1.5e6, 3.0e7, 9.1e8, 6.0e9", "fastest_over_slowest": "1.7e4, 2.4e3, 2.6e2, 74"}}, "routes_in_PBEsol": {"barrier for hopping, in the easiest direction": "Routes of this height span the whole plane. On the corrected potential one of them has 1 move, of 2.5 Å, and advances by (0.0, 2.5) Å.", "barrier for exchange with a surface atom": "On the corrected potential the Ni atom that is pushed out ends 3.6 Å from where the adatom was."}, "sites_and_saddles_in_PBEsol": {"lowest site": {"place": "a fourfold hollow", "nearest_neighbours_A": "4 Ni at 2.27", "height_over_the_clean_slab's_outermost_atom_A": 1.28, "most_displaced_atom_of_the_slab": "Ni, by 0.14 Å", "adatom's_Bader_charge_e": -0.01, "adatom's_Hirshfeld_moment_muB_along_the_top_layer's": 0.88, "change_in_the_work_function_eV": -0.12, "atoms_around_the_adatom_A": "Ni 0.00 0.00 0.00; Ni 1.35 1.35 -1.23; Ni -1.35 1.35 -1.23; Ni 1.35 -1.35 -1.23; Ni -1.35 -1.35 -1.23; Cu 0.00 0.00 -2.84; Cu 0.00 2.52 -2.96; Cu 2.52 0.00 -2.96; Cu 0.00 -2.52 -2.96; Cu -2.52 0.00 -2.96"}, "saddle of the hop": {"energy_over_the_lowest_site_eV": 1.01, "place": "a bridge", "nearest_neighbours_A": "2 Ni at 2.17", "height_over_the_clean_slab's_outermost_atom_A": 1.55, "most_displaced_atom_of_the_slab": "Ni, by 0.20 Å", "adatom's_Bader_charge_e": 0.07, "adatom's_Hirshfeld_moment_muB_along_the_top_layer's": 0.89, "change_in_the_work_function_eV": -0.26, "adatom's_rough_share_of_the_motion_along_the_path": 0.92, "atoms_around_the_adatom_A": "Ni 0.00 0.00 0.00; Ni -1.45 0.00 -1.61; Ni 1.45 0.00 -1.61; Ni -1.25 2.46 -1.49; Ni 1.26 2.46 -1.49; Ni 1.26 -2.46 -1.49; Ni -1.26 -2.46 -1.49; Cu 0.00 -1.25 -3.21; Cu 0.00 1.25 -3.21; Ni 3.81 0.00 -1.59; Ni -3.81 0.00 -1.59"}, "saddle of the exchange": {"energy_over_the_lowest_site_eV": 0.444, "nearest_neighbours_A": "1 Ni at 2.19, 2 Ni at 2.22, 1 Cu at 2.37, 1 Ni at 2.50", "height_over_the_clean_slab's_outermost_atom_A": 0.58, "most_displaced_atom_of_the_slab": "Ni, by 1.24 Å, with its neighbours 1 Ni at 2.19, 2 Ni at 2.22, 1 Cu at 2.37, 1 Ni at 2.50 Å", "adatom's_Bader_charge_e": -0.06, "adatom's_Hirshfeld_moment_muB_along_the_top_layer's": 0.64, "change_in_the_work_function_eV": 0.09, "adatom's_rough_share_of_the_motion_along_the_path": 0.44, "atoms_around_the_adatom_A": "Ni 0.00 0.00 0.00; Ni -1.55 -1.55 0.00; Ni -0.87 1.98 -0.53; Ni 1.98 -0.87 -0.53; Cu 0.51 0.51 -2.25; Ni 1.73 1.72 -0.54; Cu -1.97 0.42 -2.10; Cu 0.42 -1.97 -2.10; Ni -3.53 -0.68 -0.53; Ni -0.68 -3.53 -0.53; Cu -2.06 -2.06 -2.25; Cu 0.49 3.01 -2.29; Cu 3.01 0.49 -2.29; Ni -3.34 1.79 -0.59; Ni 1.79 -3.34 -0.59; Cu -0.77 -0.78 -4.01"}}, "clean_surface": {"work_function_eV": {"PBEsol": 5.02, "r²SCAN+rVV10": 4.86, "RPBE": 4.67}, "top_layer's_d_band_centre_from_the_Fermi_level_eV": {"PBEsol": {"Ni": -1.08}}, "largest_Hirshfeld_moment_of_an_atom_muB": {"PBEsol": 0.51, "r²SCAN+rVV10": 0.8, "RPBE": 0.59}}, "free_atom": {"moment_muB": {"PBEsol": 2.0, "r²SCAN+rVV10": 2.0, "RPBE": 2.0}}, "run_times": ["r²SCAN+rVV10 relaxation of a bulk metal in the DFT code (1 atoms): 8 s on 8 vCPUs (AMD EPYC).", "r²SCAN+rVV10 relaxation of a clean slab (80 atoms): 662 s on 16 vCPUs (AMD EPYC).", "PBEsol relaxation of a bulk metal in the DFT code (1 atoms): 7 s on 8 vCPUs (AMD EPYC).", "PBEsol relaxation of a clean slab, 2 runs (80 atoms): 37 to 223 s each on 16 vCPUs (AMD EPYC).", "search for sites and paths on the learned potential PET-OMat-S v1.0.0 (81 atoms): 78 s on 8 vCPUs (AMD EPYC).", "PBEsol single points that steer the search in the DFT code, 4 runs (81 atoms): 578 to 2,281 s each on 16 vCPUs (AMD EPYC, AMD EPYC 9755, Intel Xeon).", "search for sites and paths on the learned potential PET-OMat-S v1.0.0, corrected to the DFT points so far, 2 runs (81 atoms): 179 to 238 s each on 8 vCPUs (AMD EPYC).", "PBEsol points that settle a minimum, and its search for lower states, in the DFT code (81 atoms): 614 s on 16 vCPUs (AMD EPYC).", "PBEsol points that settle a saddle, and its search for lower states, in the DFT code, 2 runs (81 atoms): 761 to 801 s each on 16 vCPUs (Intel Xeon, Intel Xeon 6975P-C).", "PBEsol single point of a clean slab, with the search for lower states, in the DFT code (80 atoms): 289 s on 16 vCPUs (AMD EPYC).", "PBEsol states of a free atom in the DFT code (1 atoms): 58 s on 8 vCPUs (AMD EPYC).", "PBEsol single points for the adatom's vibrations in the DFT code, 2 runs (81 atoms): 456 to 548 s each on 16 vCPUs (Intel Xeon 6975P-C).", "r²SCAN+rVV10 single point of a clean slab, with the search for lower states, in the DFT code (80 atoms): 468 s on 16 vCPUs (AMD EPYC).", "r²SCAN+rVV10 states of a free atom in the DFT code (1 atoms): 150 s on 8 vCPUs (AMD EPYC).", "r²SCAN+rVV10 points that settle a minimum, and its search for lower states, in the DFT code (81 atoms): 945 s on 16 vCPUs (AMD EPYC).", "r²SCAN+rVV10 points that settle a saddle, and its search for lower states, in the DFT code, 2 runs (81 atoms): 1,056 to 2,616 s each on 16 vCPUs (AMD EPYC).", "RPBE relaxation of a bulk metal in the DFT code (1 atoms): 6 s on 8 vCPUs (AMD EPYC).", "RPBE relaxation of a clean slab, 2 runs (80 atoms): 37 to 241 s each on 16 vCPUs (AMD EPYC).", "RPBE single point of a clean slab, with the search for lower states, in the DFT code (80 atoms): 265 s on 16 vCPUs (AMD EPYC).", "RPBE states of a free atom in the DFT code (1 atoms): 18 s on 8 vCPUs (AMD EPYC).", "RPBE points that settle a minimum, and its search for lower states, in the DFT code (81 atoms): 563 s on 16 vCPUs (Intel Xeon).", "RPBE points that settle a saddle, and its search for lower states, in the DFT code, 2 runs (81 atoms): 733 to 2,118 s each on 16 vCPUs (Intel Xeon, Intel Xeon 6975P-C)."]}